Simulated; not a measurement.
{"formula": "Ru3Pt", "space_group": "P-6m2", "property": "relaxed structure and formation energy", "method": {"name": "r²SCAN", "program": "dft", "known_error": "On alloys and other crystals with few anions or none in our tests, it missed measured formation enthalpies by 0.05 eV per atom and volumes by 1.5% on average. Its competing phases and elements may have used any of our builds. Put on one zero, their energies agreed within 0.13 meV per atom in nine of ten, but about one magnetic run in fifty ended in another state."}, "notes": ["A learned potential took the relaxation's first steps, and DFT finished it. No distortion of lower symmetry was looked for, except any that an order of spins or orbitals brings, so the crystal may be unstable against one.", "The values with spin–orbit coupling rest on a further run, with no atom moved. All the others leave it out.", "The hull is built from a list of measured and predicted phases of these elements, in the same method. Most of those were relaxed by a learned potential and then loosely by DFT, which in a few left the potential's cell as it was.", "In our tests the cohesive energies of 22 transition metals missed by 0.4 eV per atom on average, and a compound carries its elements' errors in proportion.", "The states at the Fermi level are averaged over about 0.1 eV.", "A label such as Ru1 counts that element's sites, in the structure's order.", "The formation energy is relative to hcp Ru and fcc Pt."], "structure": {"cell": {"a": 2.722, "c": 8.71}, "sites": [["Ru", "1a", 0, 0, 0], ["Ru", "2h", "1/3", "2/3", 0.237], ["Pt", "1b", 0, 0, 0.5]], "relaxed_in": "r²SCAN", "before_relaxation": {"source": "a calculated one from the Alexandria database", "space_group": "P-6m2", "cell": {"a": 2.751, "c": 8.759}, "sites": [["Ru", "1a", 0, 0, 0], ["Ru", "2h", "1/3", "2/3", 0.2381], ["Pt", "1b", 0, 0, 0.5]]}}, "values": {"formation_energy_eV_per_atom": 0.004, "energy_above_hull_meV_per_atom": 22, "cohesive_energy_eV_per_atom": 6.14, "band_gap_eV": 0.0, "states_at_fermi_level_per_eV_per_atom": 0.76, "unenhanced_sommerfeld_coefficient_mJ_per_K2_per_mol_of_atoms": 1.79, "density_g_per_cm3": 14.81, "volume_Å3_per_atom": 13.97, "magnetic_order": "none", "formation_energy_with_spin_orbit_eV_per_atom": 0.006, "band_gap_with_spin_orbit_eV": 0.0, "states_at_fermi_level_with_spin_orbit_per_eV_per_atom": 0.77, "dimensions_of_bonding": 3, "is_polar": false, "nearest_neighbours_Å": {"Ru–Ru": 2.59, "Pt–Pt": 2.72}, "neighbours": {"Ru1": "12 Ru (6 at 2.59 and 6 at 2.72 Å) [anticuboctahedron]", "Ru2": "9 Ru (3 at 2.59 and 6 at 2.72 Å) and 3 Pt at 2.78 Å [anticuboctahedron]", "Pt": "6 Pt at 2.72 Å and 6 Ru at 2.78 Å [anticuboctahedron]"}, "lowest_mixture_of_other_formulas": [{"formula": "RuPt", "space_group": "P4/nmm", "share_of_atoms": 0.5, "formation_energy_eV_per_atom": -0.037, "structure_is_from": "Alexandria"}, {"formula": "Ru", "share_of_atoms": 0.5}], "energy_above_that_mixture_meV_per_atom": 22}, "notes_on_the_results": {"notes": ["Another structure of this formula, one built by analogy with a form of Tc₃Pt, in space group P6_3/mmc, lies 31 meV per atom above the crystal.", "No lower state came from starting with parallel or opposed spins."]}, "run_times": {"relaxation_and_ground_state": ["The learned potential PET-MAD, first guess at the structure, which DFT may not use (4 atoms): 12 s on 4 vCPUs (Intel Xeon).", "r²SCAN single point, 11 runs: from 4 s (4 atoms, 243 k-points, spin-polarised) to 37 s (8 atoms, 392 k-points, spin-polarised, light settings) on 4 vCPUs, summing to 2.6 min.", "r²SCAN relaxation, 2 runs (4 atoms): 10 s (980 k-points, 6 steps) and 48 s (4,608 k-points, 7 steps) on 4 vCPUs (Intel Xeon 6975P-C).", "r²SCAN single point with band energies (4 atoms, 980 k-points, bands at 305 k-points): 12 s on 4 vCPUs (AMD EPYC).", "r²SCAN single point with density of states (4 atoms, 3,087 k-points): 18 s on 4 vCPUs (Intel Xeon 6975P-C).", "r²SCAN+SOC single point with density of states (4 atoms, 3,087 k-points): 35 s on 4 vCPUs (AMD EPYC 9R45).", "Together these used 19 vCPU-minutes."]}}